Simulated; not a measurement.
{"formula": "Ti3Si", "space_group": "I-4", "property": "magnetic moments under pressure", "method": {"name": "r²SCAN, from cells of slightly less and more volume with the shape and atoms relaxed, at 0 K", "program": "dft", "known_error": "In our tests of r²SCAN on three strongly magnetic metals, the net moment's fall with pressure was within 12% of the measured one in two of them, but three times too small in YFe₂, and in 29 crystals whose d ln m/d ln V was 1 or more, another meta-GGA found no magnetic order in half, and typically differed by a factor of two in the rest."}, "caution": "The crystal's structure or ground state is in some doubt; see the notes after the results.", "values": {"log_moment_slope_with_log_volume": 10.4, "hydrostatic_bulk_modulus_GPa": 129}, "structure": {"cell": {"a": 10.122, "c": 5.082}, "sites": [["Ti", "8g", 0.028, 0.1422, 0.2302], ["Ti", "8g", 0.0822, 0.6093, 0.0256], ["Ti", "8g", 0.1847, 0.7179, 0.4957], ["Si", "8g", 0.038, 0.208, 0.7234]], "relaxed_in": "r²SCAN", "starting_structure": "a calculated one from the Alexandria database"}, "ground_state": {"method": "r²SCAN", "program": "dft", "energy_above_hull_meV_per_atom": 23, "magnetic_order": "antiferromagnetic"}, "notes_on_the_results": {"notes": ["With 2% less and more volume (steps of 0.02 in ln V), and the shape and atoms relaxed, in the same magnetic order, the pressure changes by +2.67 and −2.49 GPa, which is a bulk modulus of 129 GPa. Each 1% of volume changes a by 0.33% and c by 0.35%.", "The integral of the spin density's size, which is 0.26 μB per atom, changes by −22.13% when squeezed and by +19.27% when stretched, so d ln m/d ln V is 10.35.", "The remaining notes are on the crystal's structure and ground state.", "Another structure of this formula, one from the Materials Project in space group P4_2/n, lies 15 meV per atom below the crystal.", "DFT often gives a metal weak moments that the real one lacks, so this one's may not be real."]}, "run_times": {"this_property": ["r²SCAN relaxation in a fixed cell, 5 runs (16 atoms, 375 k-points, spin-polarised): from 2.7 min (2 steps) to 6.5 min (4 steps) on 16 vCPUs (Intel Xeon), summing to 22 min."]}}